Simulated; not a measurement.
{"series": "Ions by the loss of NCMe from MCp(NCMe), in the gas", "what_changes": "the central atom, M", "about": "These values are gathered from the members' own records, and the series may have further members that aren't given here. A pair of members is compared in the methods that have both. The methods disagree on it if two put it in opposite orders, each by more than any stated margin, and it's otherwise too close to tell if one is within that margin. Signs are counted likewise. A percentage is null where the mean size is within the margin. Agreement between methods doesn't show that they're right.", "quantities": [{"quantity": "the threshold at 0 K of dissociative ionisation, in eV", "methods_and_checks": ["A threshold is the least energy that an electron has to bring for the parts at rest, with no barrier or resonance calculated, and a negative one means that the step gives out energy. Single points in PySCF, in a triple-zeta basis with diffuse functions (quadruple zeta for CCSD(T)), on ωB97X-D3(BJ) structures, with a shared spin–orbit shift and, unless the value is vertical, zero-point energy. A member may never have been made. Each ion has the lowest form that any start reached. Other isomers weren't searched for, and may lie lower. The check that follows covers only the members that are marked as within it. On 16 measured thresholds of dissociative ionisation (of halomethanes, three hydrides and three carbonyls), ωB97M-V is off by a mean of 0.25 eV (2.1%), which passes the limit of 3% that was set beforehand, as do its trends."], "members": [{"member": "e⁻ + CoCp(NCMe) → CoCp⁺ + MeCN + 2 e⁻", "note": "CoCp(NCMe) has 1 further Co–C contact at a bonding distance (1.94 Å). The methods disagree on the spin of CoCp(NCMe): the singlet is lower in B2GP-PLYP-D3(BJ), by up to 0.28 eV. The relaxed CoCp(NCMe) is taken as the triplet in every method. In the reference determinant of B2GP-PLYP-D3(BJ), CoCp(NCMe) is a mixture of spins (⟨S²⟩ is 2.48, against 2.00 for a pure triplet), which makes B2GP-PLYP-D3(BJ) less sure. Its own record has more doubts.", "ωB97M-V": 8.1, "PBE0-D3(BJ)": 8.21, "r²SCAN-D4": 8.7, "B2GP-PLYP-D3(BJ)": 7.98}, {"member": "e⁻ + RhCp(NCMe) → RhCp⁺ + MeCN + 2 e⁻", "note": "RhCp(NCMe) has 1 further Rh–C contact at a bonding distance (1.96 Å).", "ωB97M-V": 7.88, "PBE0-D3(BJ)": 8.13, "r²SCAN-D4": 8.4, "B2GP-PLYP-D3(BJ)": 8.34}, {"member": "e⁻ + IrCp(NCMe) → IrCp⁺ + MeCN + 2 e⁻", "note": "IrCp(NCMe) has 1 further Ir–C contact at a bonding distance (1.93 Å).", "ωB97M-V": 9.31, "PBE0-D3(BJ)": 9.59, "r²SCAN-D4": 9.8, "B2GP-PLYP-D3(BJ)": 9.61}, {"member": "e⁻ + CuCp(NCMe) → CuCp⁺ + MeCN + 2 e⁻", "ωB97M-V": 8.91, "PBE0-D3(BJ)": 9.01, "r²SCAN-D4": 9.25, "B2GP-PLYP-D3(BJ)": 9.22}], "agreement": {"margin": 0.05, "all methods": {"on_each_member's_sign": {"agree": 4, "disagree": 0}, "on_each_pair's_order": {"agree": 5, "disagree": 1}}, "PBE0-D3(BJ) against ωB97M-V": {"on_each_member's_sign": {"agree": 4, "disagree": 0}, "on_each_pair's_order": {"agree": 6, "disagree": 0}, "mean_difference": 0.185, "mean_absolute_difference_as_percent_of_the_mean_size": 2.2, "mean_absolute_difference_in_changes_between_members_as_percent_of_their_mean_size": 13.3}, "r²SCAN-D4 against ωB97M-V": {"on_each_member's_sign": {"agree": 4, "disagree": 0}, "on_each_pair's_order": {"agree": 6, "disagree": 0}, "mean_difference": 0.488, "mean_absolute_difference_as_percent_of_the_mean_size": 5.7, "mean_absolute_difference_in_changes_between_members_as_percent_of_their_mean_size": 15.9}, "B2GP-PLYP-D3(BJ) against ωB97M-V": {"on_each_member's_sign": {"agree": 4, "disagree": 0}, "on_each_pair's_order": {"agree": 5, "disagree": 1}, "mean_difference": 0.238, "mean_absolute_difference_as_percent_of_the_mean_size": 3.5, "mean_absolute_difference_in_changes_between_members_as_percent_of_their_mean_size": 34.3}}}, {"quantity": "the threshold at 0 K of dissociative attachment, with the electron on what remains, in eV", "methods_and_checks": ["A threshold is the least energy that an electron has to bring for the parts at rest, with no barrier or resonance calculated, and a negative one means that the step gives out energy. Single points in PySCF, in a triple-zeta basis with diffuse functions (quadruple zeta for CCSD(T)), on ωB97X-D3(BJ) structures, with a shared spin–orbit shift and, unless the value is vertical, zero-point energy. A member may never have been made. Each ion has the lowest form that any start reached. Other isomers weren't searched for, and may lie lower. Thresholds of attachment aren't checked against measurements."], "members": [{"member": "e⁻ + CoCp(NCMe) → CoCp⁻ + MeCN", "note": "CoCp(NCMe) has 1 further Co–C contact at a bonding distance (1.94 Å). The methods disagree on the spin of CoCp(NCMe): the singlet is lower in B2GP-PLYP-D3(BJ), by up to 0.28 eV. The relaxed CoCp(NCMe) is taken as the triplet in every method. In the reference determinant of B2GP-PLYP-D3(BJ), CoCp(NCMe) is a mixture of spins (⟨S²⟩ is 2.48, against 2.00 for a pure triplet), which makes B2GP-PLYP-D3(BJ) less sure. Its own record has more doubts.", "ωB97M-V": 0.71, "PBE0-D3(BJ)": 0.76, "r²SCAN-D4": 0.98}, {"member": "e⁻ + RhCp(NCMe) → RhCp⁻ + MeCN", "note": "RhCp(NCMe) has 1 further Rh–C contact at a bonding distance (1.96 Å).", "ωB97M-V": 0.81, "PBE0-D3(BJ)": 0.96, "r²SCAN-D4": 1.13, "B2GP-PLYP-D3(BJ)": 1.29}, {"member": "e⁻ + IrCp(NCMe) → IrCp⁻ + MeCN", "note": "IrCp(NCMe) has 1 further Ir–C contact at a bonding distance (1.93 Å).", "ωB97M-V": 1.83, "PBE0-D3(BJ)": 2.04, "r²SCAN-D4": 1.99, "B2GP-PLYP-D3(BJ)": 2.12}, {"member": "e⁻ + CuCp(NCMe) → CuCp⁻ + MeCN", "note": "CuCp⁻ keeps 1 imaginary mode, of up to 67i cm⁻¹, which pushing the atoms that way didn't remove.", "ωB97M-V": 0.67, "PBE0-D3(BJ)": 0.7, "r²SCAN-D4": 0.85, "B2GP-PLYP-D3(BJ)": 0.84}]}]}